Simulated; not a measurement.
{"formula": "MgV2Ru3", "space_group": "P4/mmm", "property": "relaxed structure and formation energy", "method": {"name": "r²SCAN", "program": "dft", "known_error": "On alloys and other crystals with few anions or none in our tests, it missed measured formation enthalpies by 0.05 eV per atom and volumes by 1.5% on average. Its competing phases and elements may have used any of our builds. Put on one zero, their energies agreed within 0.13 meV per atom in nine of ten, but about one magnetic run in fifty ended in another state."}, "notes": ["A learned potential took the relaxation's first steps, and DFT finished it. No distortion of lower symmetry was looked for, except any that an order of spins or orbitals brings, so the crystal may be unstable against one.", "The hull is built from a list of measured and predicted phases of these elements, in the same method. Most of those were relaxed by a learned potential and then loosely by DFT, which in a few left the potential's cell as it was.", "In our tests the cohesive energies of 22 transition metals missed by 0.4 eV per atom on average, and a compound carries its elements' errors in proportion.", "The states at the Fermi level are averaged over about 0.1 eV.", "A label such as Ru1 counts that element's sites, in the structure's order.", "The formation energy is relative to hcp Mg, bcc V and hcp Ru.", "Our list of phases has no other structure of this formula, so none was compared."], "values": {"formation_energy_eV_per_atom": -0.361, "energy_above_hull_meV_per_atom": 0, "cohesive_energy_eV_per_atom": 5.35, "band_gap_eV": 0.0, "states_at_fermi_level_per_eV_per_atom": 0.44, "unenhanced_sommerfeld_coefficient_mJ_per_K2_per_mol_of_atoms": 1.03, "density_g_per_cm3": 8.55, "volume_Å3_per_atom": 13.91, "magnetic_order": "none", "dimensions_of_bonding": 3, "is_polar": false, "nearest_neighbours_Å": {"V–Ru": 2.49, "Mg–Ru": 2.76}, "neighbours": {"Mg": "8 Ru at 2.76 Å, 4 Mg at 3.00 Å and 2 V at 3.08 Å", "V": "8 Ru (4 at 2.49 and 4 at 2.64 Å), 5 V (4 at 3.00 and 1 at 3.13 Å) and 1 Mg at 3.08 Å", "Ru1": "8 V at 2.64 Å and 6 Ru (2 at 2.87 and 4 at 3.00 Å)", "Ru2": "4 V at 2.49 Å, 4 Mg at 2.76 Å and 5 Ru (1 at 2.87 and 4 at 3.00 Å)"}, "lowest_mixture_of_other_formulas": [{"formula": "MgV3Ru4", "space_group": "P4/mmm", "share_of_atoms": 0.889, "formation_energy_eV_per_atom": -0.35, "structure_is_by_analogy": true}, {"formula": "Mg3Ru2", "space_group": "P4_132", "share_of_atoms": 0.093, "formation_energy_eV_per_atom": -0.138, "structure_is_from": "the Materials Project"}, {"formula": "Ru", "share_of_atoms": 0.018}], "energy_above_that_mixture_meV_per_atom": -37}, "structure": {"cell": {"a": 2.998, "c": 9.282}, "sites": [["Mg", "1a", 0, 0, 0], ["V", "2g", 0, 0, 0.3314], ["Ru", "1d", 0.5, 0.5, 0.5], ["Ru", "2h", 0.5, 0.5, 0.1903]], "relaxed_in": "r²SCAN", "before_relaxation": {"source": "a calculated one from the Open Quantum Materials Database", "space_group": "P4/mmm", "cell": {"a": 3.004, "c": 9.312}, "sites": [["Mg", "1a", 0, 0, 0], ["V", "2g", 0, 0, 0.3318], ["Ru", "1d", 0.5, 0.5, 0.5], ["Ru", "2h", 0.5, 0.5, 0.1898]]}}, "notes_on_the_results": {"notes": ["The relaxed crystal is itself among the listed phases, one from OQMD.", "No lower state came from starting with parallel spins."]}, "run_times": {"relaxation_and_ground_state": ["The learned potential PET-OMat, first guess at the structure, which DFT may not use (6 atoms): 8 s on 4 vCPUs (AMD EPYC).", "r²SCAN single point, 5 runs (6 atoms): from 6 s (392 k-points, spin-polarised, light settings) to 17 s (1,024 k-points) on 4 vCPUs, summing to 56 s.", "r²SCAN relaxation (6 atoms, 432 k-points, 5 steps): 6 s on 4 vCPUs (Intel Xeon 6975P-C).", "r²SCAN relaxation (6 atoms, 1,024 k-points, 5 steps): 6 s on 16 vCPUs (AMD EPYC).", "r²SCAN single point with band energies (6 atoms, 486 k-points, bands at 247 k-points): 9 s on 4 vCPUs (Intel Xeon 6975P-C).", "Together these used 6.9 vCPU-minutes."]}}